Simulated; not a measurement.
{"formula": "Au2AlSn2", "space_group": "Cmc2_1", "property": "orbital make-up of the electronic states", "method": {"name": "r²SCAN, with Löwdin's projections of the states", "program": "our DFT code", "known_error": "In our tests on 61 crystals, our DFT code and VASP agreed within 0.05 eV on a centre and 1 point on a share nine times in ten, but another choice of orbitals often changes a share by 10 to 60% of itself, and typically moves a centre by 0.1 eV, or by 0.3 for an early metal's d and 0.7 for a metal's p."}, "notes": ["Our DFT code projects the states on free atoms' orbitals, made orthogonal by Löwdin's method, and our own script averages over energy, so counts and shares are approximate.", "A shell's centre is the mean energy of the middle 80% of its filled states, over all its element's atoms, and its marks are the means around their 10% and 90% points. Its count includes its share of the bonds, so a formally empty shell has one too.", "Energies are from the Fermi level, and states are counted down to −12 eV, or −17 for Al 3p, Sn 5s and Sn 5p. A shell may have gaps between its marks, so its centre is a mean and needn't be a level. Weight in a distant band can pull a mark far out, and the centre too.", "Densities of states are of both spins, and are converged to about 5%, except beside narrow peaks and in dips. Those at the Fermi level are averaged over about 0.1 eV, so beside a steep edge they take in its tail.", "The rest of the states lies in shells that aren't named, such as most elements' outer s, or in no orbital, as between the atoms. Most metals' empty p shells aren't projected on, so their neighbours' counts and shares take in part of that weight.", "These states are calculated without spin–orbit coupling, which would split Au 5d and Sn 5p."], "structure": {"cell": {"a": 4.297, "b": 13.092, "c": 8.512}, "sites": [["Au", "4a", 0, 0.0537, 0], ["Au", "4a", 0, 0.2561, 0.0965], ["Al", "4a", 0, 0.3576, 0.6101], ["Sn", "4a", 0, 0.1228, 0.6909], ["Sn", "4a", 0, 0.4334, 0.916]], "relaxed_in": "r²SCAN", "starting_structure": "a calculated one from the Alexandria database"}, "values": {"filled_shells": {"Au 5d": {"electrons_per_atom": 9.6, "centre_eV": -5.15, "lower_mark_eV": -6.6, "upper_mark_eV": -3.7}, "Al 3p": {"electrons_per_atom": 2.2, "centre_eV": -3.54, "lower_mark_eV": -8.0, "upper_mark_eV": -0.6}, "Sn 5s": {"electrons_per_atom": 1.6, "centre_eV": -7.05, "lower_mark_eV": -9.9, "upper_mark_eV": -2.1}, "Sn 5p": {"electrons_per_atom": 2.6, "centre_eV": -3.11, "lower_mark_eV": -7.2, "upper_mark_eV": -0.5}}, "states_at_the_fermi_level_per_eV_per_atom": 0.27, "mean_states_per_eV_per_atom_in_ranges_from_the_fermi_level": {"−1.5 to 0 eV": 0.44, "−0.3 to 0 eV": 0.31, "0 to 0.3 eV": 0.22, "0 to 1.5 eV": 0.32}, "shares_at_the_fermi_level_percent": {"Sn 5p": 50, "Al 3p": 20, "Au 5d": 8, "Sn 5s": 5, "the rest": 15}, "states_at_the_fermi_level_per_eV_per_atom_of_its_element": {"Au 5d": 0.056, "Al 3p": 0.27, "Sn 5s": 0.036, "Sn 5p": 0.33}}, "ground_state": {"method": "r²SCAN", "program": "our DFT code", "energy_above_hull_meV_per_atom": 83, "magnetic_order": "none"}, "notes_on_the_results": {"notes": ["Within 1.5 eV of the Fermi level the density of states, per eV and atom and averaged over about 0.1 eV, is highest (0.55) at +1.10 eV. Within 1.5 eV of the Fermi level it is lowest (0.16) at +0.40 eV."]}, "run_times": {"this_property": ["Our DFT code, r²SCAN single point with density of states (10 atoms, 324 k-points, 2,048-point k-mesh for the density of states): 1.7 min on 16 vCPUs (Intel Xeon)."]}}